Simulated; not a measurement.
{"material": "amorphous Si₆₆Al₃₄ oxynitride with 65% N", "family": "silicate glasses and oxynitrides", "design": {"base": "Si", "second": "Al", "second_percent": 34, "third": null, "third_percent": 0, "fourth": null, "fourth_percent": 0, "nitrogen": 65}, "nominal_atomic_percent": {"Al": 14.28, "N": 37.7, "O": 20.3, "Si": 27.72}, "method": "One cell of this glass, which learned potentials quenched from the melt and DFT then relaxed. One cell's values scatter about the glass's. Springs kept the hot anions from pairing. So fast a quench leaves more disorder than a real glass has, and the composition may really crystallise or unmix. VASP then calculated the cells in r²SCAN+rVV10 at one k-point, without spin. A cell counts as relaxed if no force is over 0.15 eV/Å. A learned potential proposes how the ions follow a strain or a field, and directions in which it slides are pinned. That can leave one cell's modulus a fifth too high. The moduli are Voigt's averages, an upper bound. Neighbours are counted within 1.32 times the cation's usual distance to its three nearest anions, and their means are over the cations. The mean bond length averages each kind of bond's median. The formation energy is from the elements' crystals and molecules, whose runs had their own cutoff and k-meshes, with no correction. The electrons' responses are plain r²SCAN's. The spectrum is of independent electrons on a finer mesh, with the empty bands raised by HSE06's shift. Tauc's line is fitted where α is 30,000 to 200,000 per cm, and no gap is given where it ends well below the cells' lowest transitions. The index is at 633 nm, from ε∞ in a finite field, with that spectrum's dispersion.", "check_against_measurements": {"summary": "Against measurements on dense films and bulk glasses of oxides and oxynitrides, this method's mean error, and its root-mean-square error in a change, were: density 1% low and 5% (45 cases); Young's modulus 18% low and 21% (29 cases); index 1% high and 3% (34 cases); dielectric constant κ 3% low and 37% (76 cases); Tauc gap 13% low and 23% (31 cases, and 1 with no value). Over amorphous materials of all sorts, they were 1% high and 2% for 50 bond lengths, and 1% high and 13% for 53 coordination numbers. No formation energy or thermal conductivity was compared.", "properties": {"density": {"bar": "met", "least_change_taken_as_resolved": "12%"}, "Young's modulus": {"bar": "missed, with an error in a change of 21% (23% among films), against a bar of 11% and 64% for predicting no change", "least_change_taken_as_resolved": "26%"}, "refractive index": {"bar": "missed, with an error in a change of 4.1% among films, against a bar of 3.5% and 19% for predicting no change", "least_change_taken_as_resolved": "7%"}, "dielectric constant κ": {"bar": "missed, with an error in a change of 37% (45% among films), against a bar of 15% and 90% for predicting no change", "least_change_taken_as_resolved": "57%"}, "Tauc gap": {"bar": "missed, with an error in a change of 23%, against a bar of 9% and 39% for predicting no change", "least_change_taken_as_resolved": "26%"}, "mean bond length": {"bar": "missed, with an error in a change of 2.7% among films, against a bar of 2% and 22% for predicting no change", "least_change_taken_as_resolved": "4%"}, "mean coordination number": {"bar": "missed, with an error in a change of 13% (15% among films), against a bar of 10% and 69% for predicting no change", "least_change_taken_as_resolved": "17%"}}}, "atoms_in_the_cell": {"Al": 15, "N": 37, "O": 21, "Si": 27}, "density_g_per_cm3": 3.074, "youngs_modulus_gpa": 213.368, "mean_coordination": 4.167, "mean_bond_length_angstrom": 1.777, "formation_energy_ev_per_atom": -1.797, "bulk_modulus_gpa": 147.215, "shear_modulus_gpa": 84.775, "failures": [], "structure_from_the_learned_potential": {"cubic_cell_side_angstrom": 10.292, "positions_angstrom": {"Al": [[3.757, 9.19, 2.635], [1.782, 5.017, 4.389], [9.074, 8.365, 2.719], [4.349, 9.265, 0.101], [6.628, 8.282, 5.813], [2.394, 8.787, 4.975], [6.468, 2.799, 4.462], [2.641, 1.696, 3.254], [5.916, 5.631, 6.491], [4.786, 2.693, 9.7], [7.082, 6.445, 1.431], [0.365, 5.85, 9.182], [6.232, 7.103, 8.801], [3.48, 5.246, 8.433], [5.725, 2.857, 7.118]], "N": [[7.138, 7.052, 7.177], [9.118, 5.345, 8.299], [7.742, 8.221, 1.509], [9.664, 0.087, 2.636], [8.167, 5.625, 2.745], [2.528, 3.605, 5.411], [1.206, 1.624, 4.372], [6.071, 6.682, 4.786], [9.114, 0.925, 5.209], [0.539, 4.472, 3.13], [8.2, 3.297, 9.718], [7.882, 0.6, 0.361], [4.615, 6.567, 7.793], [4.042, 3.512, 8.186], [4.536, 2.317, 3.598], [2.166, 2.66, 1.607], [9.184, 2.802, 1.769], [0.585, 8.104, 2.166], [4.724, 0.071, 1.62], [9.974, 7.487, 7.146], [3.299, 9.053, 8.879], [8.189, 3.403, 4.161], [3.332, 7.958, 1.162], [5.301, 6.377, 2.116], [6.924, 5.905, 9.988], [0.406, 4.635, 0.305], [4.451, 1.379, 6.806], [5.444, 3.982, 5.551], [7.21, 2.099, 6.166], [0.472, 2.081, 9.75], [1.085, 7.477, 9.82], [1.565, 10.19, 0.395], [0.435, 9.816, 8.259], [6.325, 10.043, 5.123], [3.589, 5.269, 3.927], [1.575, 1.806, 7.304], [2.453, 7.966, 6.563]], "O": [[6.935, 1.47, 2.762], [6.625, 4.402, 7.761], [10.122, 3.276, 6.107], [8.118, 9.476, 6.857], [2.283, 5.808, 1.639], [0.984, 6.215, 5.285], [6.187, 1.885, 8.808], [1.732, 5.692, 7.898], [5.339, 2.693, 1.006], [3.252, 1.587, 9.494], [8.875, 1.34, 8.13], [8.495, 5.636, 5.541], [8.317, 7.918, 4.282], [5.999, 8.725, 9.768], [8.483, 8.64, 9.207], [3.895, 5.401, 10.134], [0.725, 9.242, 4.727], [2.239, 10.21, 2.766], [3.559, 10.13, 4.798], [3.676, 7.888, 3.866], [4.967, 8.89, 6.718]], "Si": [[9.718, 3.251, 0.183], [1.611, 9.064, 9.303], [7.555, 9.151, 0.16], [7.783, 6.352, 4.245], [7.656, 0.447, 5.882], [8.778, 2.608, 5.491], [5.337, 1.574, 2.165], [3.216, 2.041, 7.743], [1.649, 7.344, 1.114], [1.906, 1.621, 0.258], [9.121, 4.138, 2.956], [9.345, 8.902, 7.85], [7.687, 4.762, 9.013], [8.41, 1.274, 1.922], [4.035, 3.786, 4.64], [0.242, 1.226, 8.298], [1.29, 2.553, 5.774], [3.786, 8.076, 7.56], [8.694, 6.342, 7.016], [4.796, 0.057, 5.839], [0.884, 9.75, 1.888], [1.229, 6.849, 6.714], [3.94, 6.296, 1.154], [0.094, 0.372, 4.31], [4.702, 6.517, 3.716], [1.373, 4.267, 1.672], [7.744, 1.734, 9.314]]}}, "structure_relaxed_by_dft": {"cubic_cell_side_angstrom": 10.291, "positions_angstrom": {"Al": [[3.753, 9.199, 2.636], [1.78, 5.021, 4.386], [9.074, 8.355, 2.725], [4.359, 9.267, 0.099], [6.646, 8.284, 5.818], [2.397, 8.789, 4.973], [6.459, 2.797, 4.456], [2.636, 1.702, 3.254], [5.918, 5.627, 6.495], [4.782, 2.675, 9.699], [7.083, 6.451, 1.427], [0.368, 5.853, 9.182], [6.231, 7.1, 8.802], [3.482, 5.24, 8.433], [5.729, 2.857, 7.122]], "N": [[7.135, 7.048, 7.18], [9.12, 5.351, 8.304], [7.745, 8.221, 1.513], [9.653, 0.087, 2.635], [8.179, 5.638, 2.742], [2.519, 3.602, 5.397], [1.194, 1.623, 4.367], [6.073, 6.68, 4.785], [9.112, 0.921, 5.212], [0.537, 4.489, 3.125], [8.206, 3.292, 9.716], [7.878, 0.601, 0.364], [4.616, 6.564, 7.792], [4.043, 3.504, 8.182], [4.539, 2.316, 3.603], [2.165, 2.662, 1.612], [9.183, 2.802, 1.774], [0.583, 8.099, 2.168], [4.725, 0.073, 1.618], [9.97, 7.493, 7.139], [3.301, 9.056, 8.884], [8.179, 3.414, 4.16], [3.336, 7.957, 1.163], [5.306, 6.371, 2.119], [6.919, 5.898, 9.989], [0.405, 4.637, 0.307], [4.458, 1.374, 6.808], [5.438, 3.989, 5.556], [7.208, 2.094, 6.161], [0.48, 2.087, 9.741], [1.083, 7.482, 9.818], [1.554, 10.19, 0.395], [0.439, 9.819, 8.25], [6.327, 10.029, 5.118], [3.592, 5.272, 3.924], [1.574, 1.801, 7.296], [2.454, 7.972, 6.568]], "O": [[6.935, 1.472, 2.773], [6.634, 4.397, 7.759], [10.111, 3.269, 6.11], [8.112, 9.465, 6.846], [2.286, 5.808, 1.632], [0.992, 6.215, 5.288], [6.187, 1.884, 8.804], [1.736, 5.697, 7.9], [5.337, 2.699, 1.008], [3.247, 1.583, 9.496], [8.867, 1.321, 8.135], [8.499, 5.641, 5.542], [8.311, 7.922, 4.289], [6.003, 8.717, 9.769], [8.483, 8.652, 9.203], [3.892, 5.403, 10.13], [0.726, 9.237, 4.732], [2.231, 10.207, 2.768], [3.565, 10.129, 4.792], [3.677, 7.89, 3.861], [4.965, 8.886, 6.717]], "Si": [[9.723, 3.246, 0.184], [1.611, 9.066, 9.298], [7.561, 9.151, 0.164], [7.782, 6.349, 4.246], [7.65, 0.444, 5.877], [8.769, 2.608, 5.482], [5.333, 1.574, 2.168], [3.213, 2.033, 7.735], [1.648, 7.344, 1.114], [1.905, 1.619, 0.263], [9.12, 4.143, 2.96], [9.348, 8.907, 7.846], [7.691, 4.756, 9.018], [8.405, 1.276, 1.923], [4.032, 3.792, 4.643], [0.239, 1.229, 8.292], [1.283, 2.55, 5.77], [3.786, 8.074, 7.566], [8.694, 6.341, 7.018], [4.801, 0.054, 5.836], [0.874, 9.748, 1.886], [1.227, 6.858, 6.714], [3.95, 6.3, 1.15], [0.091, 0.366, 4.313], [4.704, 6.519, 3.716], [1.375, 4.272, 1.671], [7.744, 1.731, 9.314]]}}, "run_times": ["melt and quench on the learned potential PET-MAD-S 1.6 (with VASP's single points, to correct its pressure), 6 runs (100 atoms): 3,078 to 6,286 s each on 4 vCPUs (AMD EPYC, Intel Xeon).", "r²SCAN+rVV10 relaxation in VASP, 6 runs (100 atoms): 209 to 609 s each on 16 vCPUs (AMD EPYC, Intel Xeon).", "r²SCAN response to a field in VASP, 4 runs (100 atoms): 680 to 1,064 s each on 16 vCPUs (AMD EPYC, Intel Xeon).", "r²SCAN+rVV10 force constants in VASP, 4 runs (100 atoms): 308 to 628 s each on 16 vCPUs (AMD EPYC, Intel Xeon).", "r²SCAN+rVV10 elastic constants in VASP, 5 runs (100 atoms): 467 to 769 s each on 16 vCPUs (AMD EPYC, Intel Xeon).", "HSE06 levels in VASP, 4 runs (100 atoms): 90 to 108 s each on 16 vCPUs (AMD EPYC).", "r²SCAN optical spectrum in VASP, 4 runs (100 atoms): 282 to 530 s each on 16 vCPUs (AMD EPYC, Intel Xeon).", "r²SCAN+rVV10 elastic constants in VASP, with no result: 771 s on 16 vCPUs (AMD EPYC)."]}